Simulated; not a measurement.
{"formula": "Bi2ZnPtO6", "space_group": "P2_1/c", "property": "dielectric response", "method": {"name": "r²SCAN perturbation theory, at 0 K", "program": "dft", "known_error": "In our tests of r²SCAN on salts of Pb or Bi, without spin–orbit coupling, the static permittivity was typically 17% from the measured one and up to 68% (12 crystals), and no electronic permittivity under 10 was compared with a measurement."}, "notes": ["The indices and the reflectance, at normal incidence, hold well below the gap and above the vibrations, and the polarisability is by Clausius and Mossotti's relation. A single permittivity is a mean over directions, and the single index and the reflectance follow from the mean electronic permittivity. The principal indices are listed lowest first, and the birefringence is their spread.", "Tensors have x along a and y in the plane of a and b, and a Born tensor is that of the atom at its site's listed position, with a row for each direction of the field. An element's sites are numbered in the structure's order.", "The listed frequencies are harmonic, at Γ and transverse, with each degenerate set given once. Stability away from Γ wasn't calculated.", "The remaining notes are on the crystal's structure and ground state.", "The gap of an oxide of Zn, Cd, In or tetravalent Sn in r²SCAN is often half the real one."], "caution": "Some of these results are doubtful; see the notes after them.", "structure": {"cell": {"a": 5.551, "b": 5.816, "c": 9.491, "beta": 124.14}, "sites": [["Bi", "4e", 0.2349, 0.0669, 0.7291], ["Zn", "2a", 0, 0, 0], ["Pt", "2d", 0.5, 0, 0.5], ["O", "4e", 0.1594, 0.0431, 0.256], ["O", "4e", 0.2048, 0.6762, 0.021], ["O", "4e", 0.3509, 0.2274, 0.0657]], "relaxed_in": "r²SCAN", "starting_structure": "a calculated one from the Alexandria database"}, "values": {"static_permittivity": 28.3, "electronic_permittivity": 7.24, "ionic_permittivity": 21.1, "refractive_index": 2.69, "principal_refractive_indices": [2.586, 2.628, 2.851], "birefringence": 0.265, "reflectance_below_the_gap": 0.21, "electronic_polarisability_Å3_per_formula_unit": 20.4, "static_permittivity_tensor": [[30.2, 0, -2.7], [0, 30.8, 0], [-2.7, 0, 24.1]], "electronic_permittivity_tensor": [[8.12, 0, -0.08], [0, 6.69, 0], [-0.08, 0, 6.91]], "born_charges_e": [{"site": "Bi", "mean": 4.71, "tensor": [[5.1, -0.37, -0.37], [-0.1, 4.54, 0.04], [-0.3, 0.36, 4.49]]}, {"site": "Zn", "mean": 2.85, "tensor": [[2.55, -0.14, 0.19], [0.22, 3.18, 0.34], [-0.16, 0.2, 2.81]]}, {"site": "Pt", "mean": 2.5, "tensor": [[3.22, -0.57, -0.1], [-0.7, 1.8, -0.26], [0.15, 0.12, 2.5]]}, {"site": "O1", "mean": -2.44, "tensor": [[-2.51, -0.74, -0.29], [-0.82, -2.27, 0.45], [-0.1, 0.6, -2.55]]}, {"site": "O2", "mean": -2.47, "tensor": [[-2.81, 0.23, -0.19], [0.15, -1.99, 0.21], [-0.16, 0.13, -2.61]]}, {"site": "O3", "mean": -2.47, "tensor": [[-2.67, 0, 0.8], [-0.09, -2.76, 0.24], [0.57, 0.32, -1.99]]}], "infrared_active_frequencies_cm-1": [63, 70, 91, 107, 108, 112, 117, 131, 143, 159, 160, 165, 195, 214, 224, 295, 307, 309, 317, 342, 350, 359, 374, 397, 400, 444, 472, 499, 504, 527, 530, 561, 576], "permittivity_that_each_adds": [0.37, 0.0, 0.24, 1.52, 3.15, 1.63, 1.16, 1.0, 0.53, 0.21, 3.52, 1.41, 0.06, 0.3, 0.31, 0.85, 0.39, 0.68, 0.58, 0.32, 0.16, 1.15, 0.05, 0.06, 0.32, 0.05, 0.15, 0.15, 0.21, 0.32, 0.08, 0.13, 0.03], "other_optical_frequencies_cm-1": [76, 77, 102, 116, 118, 138, 222, 257, 275, 276, 285, 299, 312, 327, 357, 361, 394, 471, 538, 538, 558, 571, 613, 617], "highest_polar_longitudinal_frequency_cm-1": 607}, "ground_state": {"method": "r²SCAN", "program": "dft", "energy_above_hull_meV_per_atom": 44, "magnetic_order": "none"}, "notes_on_the_results": {"notes": ["The k-mesh may be coarse for the vibrations. It wasn't refined further, since a small error in their forces would change the static permittivity by under 4%.", "Of the 21.1 that the ions add to the mean permittivity, 3.52 comes from the vibration at 160 cm⁻¹ (kinetic energy 34% Zn, 34% Pt, 17% O and 16% Bi) and 3.15 from that at 108 cm⁻¹ (40% Pt, 25% Zn, 23% Bi and 12% O). The lowest vibration that adds 0.1 or more is at 63 cm⁻¹ (85% Bi), and adds 0.37. The polar vibrations' mean frequency, weighted by what each adds and taken over inverse squares, is 140 cm⁻¹.", "The lowest optical vibration's kinetic energy is 85% Bi, and the highest one's 100% O.", "The structure's symmetry forbids piezoelectricity."]}, "run_times": {"this_property": ["r²SCAN DFPT Γ-point phonons, permittivity and Born charges with their ground state (20 atoms, 60 k-points, further k-points of its own for the field's response): 3.0 min on 16 vCPUs (Intel Xeon)."]}}